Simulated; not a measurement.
{"formula": "K3Fe2Se4", "space_group": "Pnma", "property": "a calculation that gave no result", "of": {"calculation": "magnetocrystalline anisotropy", "settings": {"functional": "r2SCAN", "self-consistent": false}}, "method": {"name": "magnetocrystalline anisotropy, for the crystal as relaxed in r²SCAN+rVV10", "program": "dft"}, "notes": ["The remaining notes are on the crystal's structure and ground state.", "Without a U, the gap in r²SCAN+rVV10 of a compound with moments on an open d shell can be several times too narrow.", "r²SCAN+rVV10 can choose the wrong magnetic order, or give one to a crystal that really has none."], "structure": {"cell": {"a": 7.434, "b": 11.078, "c": 11.983}, "sites": [["K", "4c", 0.0848, 0.25, 0.2359], ["K", "8d", 0.0703, 0.0703, 0.8654], ["Fe", "8d", 0.0468, 0.1296, 0.5295], ["Se", "4c", 0.3037, 0.25, 0.4654], ["Se", "4c", 0.4025, 0.25, 0.8291], ["Se", "8d", 0.1573, 0.557, 0.6121]], "relaxed_in": "r²SCAN+rVV10", "starting_structure": "a measured one from the Crystallography Open Database"}, "ground_state": {"method": "r²SCAN+rVV10", "program": "dft", "energy_above_hull_meV_per_atom": 0, "magnetic_order": "antiferromagnetic"}, "notes_on_the_results": {"notes": ["The anisotropy is not settled, since the spins' response to spin–orbit coupling comes out unstable. An unstable response may be the method's fault, or the calculated collinear order may be no minimum."]}, "run_times": {"this_calculation": ["r²SCAN single point with force-theorem magnetic anisotropy, stopped by an error, 3 runs (36 atoms, 12 k-points, spin-polarised): 6.3 to 10 min each on 16 vCPUs (AMD EPYC), summing to 24 min."]}}